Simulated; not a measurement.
{"what": "the Si 2p XPS line at a defect", "defect": "interstitial H", "place": "4.1 Å into the Si from interface 1, the (001) interface of Si₀.₅Ge₀.₅ under Si", "stack": "Si₀.₅Ge₀.₅ on Si(001)", "series": ["XPS lines: interstitial H in a stack of Si₀.₅Ge₀.₅ on Si(001), by its depth at interface 1, the (001) interface of Si₀.₅Ge₀.₅ under Si"], "model": "The clean cell has 240 atoms and is 12.2 × 12.2 Å in the plane. It repeats 17 Å of Si₀.₅Ge₀.₅ and 16 Å of Si, with no vacuum. The cell is a coherent (001) superlattice of 17 Å of Si₀.₅Ge₀.₅ and 16 Å of Si, with Si's r²SCAN lattice constant in the plane (a = 5.444 Å). The Si₀.₅Ge₀.₅ is compressed by 1.9%. The alloy is quasi-random, with nearly its mean composition in each plane, and its band edges are those of a small cell that was chosen to match larger random ones'. It was built from the ideal lattices, and r²SCAN relaxed its atoms and, with the alloy ordered, its period.", "method": "XPS binding energies by ΔSCF in VASP 6.6.1, with plane waves to 420 eV and PAW potentials, in the screened hybrid HSE06, the meta-GGA r²SCAN and the GGA PBEsol, each self-consistent. A binding energy is the total energy with one core electron taken from one atom, less the ground state's, with the atoms held. The valence electrons relax about the hole. The hole is spherical and has no spin, and the other core electrons are frozen, so there are no multiplets, spin–orbit splittings, satellites or widths. The structures were relaxed beforehand in our DFT code's HSE06. The runs have the one k-point (¼, ¼, ¼). The electron leaves the cell, and the hole's periodic images are removed by this study's own solution of Komsa and Pasquarello's model, with the layers' calculated optical permittivities. That leaves a lone hole at its nearest interface, with the thick layer on each side going on for ever, and with any layer of under 8.5 Å between them as it is. No layer has free carriers. The defect has the lowest form that a search found near its site, from starts that were built by rule or proposed by learned potentials. It's named as it was built, and its bonds show what it became. Only a few of the added and near atoms have a hole. Most near ones were picked for a bond to an added atom or for the largest change of their potential in our DFT code, so they aren't typical. Each charge has the spin that a search for lower electronic states found in our DFT code, and keeps it with the hole. Of the charges that stayed at the defect, those given are up to three that HSE06 has lowest as the Fermi level crosses the gap of Si₀.₅Ge₀.₅, with the one at its top, and the neutral one of a bare O vacancy. None under −4 was tried, and those over +4 only for some impurities and added protons. The defect's own images are removed by that model too, with static permittivities, and its cell is lined up with the clean stack at the far atoms. The PAW files are Ge_d_GW, H and Si_GW. VASP's warning from BRMIX comes once, as a charged cell's run starts from neutral atoms' densities, and is harmless there. Where mixing didn't settle, a run went on by direct minimisation, and any error from FEXCP is that first try's.", "known_errors": "Against measurements, this study's HSE06 values (r²SCAN's at metals) were off on average by 0.32 eV (28.4%) in 55 shifts of atoms at interfaces or defects (with the right sign in 50 of the 51 of 0.3 eV or more), 0.33 eV (12.1%) in 16 shifts between layers (with the right sign in 16 of the 16 of 0.3 eV or more) and 0.42 eV (42% of a typical shift of 1 eV) in 38 lines counted from another element's or from a metal's Fermi level. Our marks are 25% with nine right signs in ten for each of the first two groups, and 0.5 eV for the third. By those, the first misses. Without GeO₂'s values, whose miss led us to change Ge's PAW file, the first group was 0.29 eV (26.6%) off, and the first misses. 49 more measured values have no calculated one. A measured peak's assignment to a bonding is itself often inferred, and some were measured on another shell, as Ga's and Ge's 3d. Of the shifts in the first two groups, Si's 36 were 0.20 eV (10.8%) off. As a test of the frozen core, HSE06's shifts between gas molecules were set against all-electron ΔSCF in PySCF: Si 2p was, on average over 5 shifts, 0.26 eV (12%) too large. In r²SCAN, a cell of twice the area moved six shifts in three clean stacks by up to 0.04 eV (4% of a shift of 1 eV), and a 4 × 4 mesh of k-points by up to 0.01. A shift between two layers includes this model's interface dipole. Its error can only be judged from the band offsets, which have the functional's own error too. In our DFT code's HSE06 its barrier for holes from Si₀.₅Ge₀.₅ into Si, as a mean over its interfaces, is 0.15 eV (42%) over one laboratory's measurement. Over this study's defects the size checks average 0.02, 0.03 and 0.07 eV at charges 0, ±1 and ±2 (about 9, 3 and 6% of the initial-state changes), though far-reaching forms have none. At ±3 and ±4, where few have one, the correction for the defect's images averages 0.4 eV (25%). No higher charge has one, so those are the least sure. ", "notes": ["No value is given where the hole pulls an empty level under the filled ones, and draws electrons into it, which sudden photoemission need not do. That is so in HSE06, r²SCAN and PBEsol for Si153 in charge +1, and in r²SCAN and PBEsol for Si143 in charge +1.", "No value is given where a run didn't converge or gave no result. That is so in HSE06 for Si143 in charge +1."], "conventions": "A shift is positive where the binding energy is higher, and counts from a layer's mean line in the clean stack: Si 2p from that of the Si₀.₅Ge₀.₅. A mean line is that of the layer's regular inner atoms, with their mean initial state and the mean screening of up to three of them. A shift's initial-state part is that of the core's Kohn–Sham level in the ground state, and its final-state part is the rest, which comes from how the hole is screened. Each binding energy is calculated as a difference from the same line in a gas, and put on an absolute scale by the measured Si 2p at 107.3 eV in SiH₄ (as given in Ozaki, arXiv:1607.05544, 2016). A shift uses no measured value. The valence edge of Si₀.₅Ge₀.₅ is its bulk's, at the layer's middle in the clean stack, in each functional's own bands, and a crystal's includes spin–orbit coupling. Its distance from this cell's last filled level is our DFT code's, with r²SCAN's for PBEsol. A measurement from the Fermi level is higher by that level's height over the edge. An IAO charge is an atom's charge in our DFT code's intrinsic atomic orbitals, in HSE06, without the hole. Atoms keep their numbers in the clean stack. A depth counts from the plane that divides two layers, which an interface's own atoms can lie on either side of. Interface 1 is the (001) interface of Si₀.₅Ge₀.₅ under Si. Interface 2 is the (001) interface of Si under Si₀.₅Ge₀.₅. Added atoms follow the last. A change is an atom's binding energy with the defect, less its own in the clean stack. Places in Å count from the defect's centre, with z across the layers. A size check is what a cell of twice the area, relaxed again, would add to a line's initial-state part, going by the potential at that atom in our DFT code's HSE06. The values don't include it.", "mean_lines_of_the_clean_stack": [{"line": "Si 2p", "layer": "Si₀.₅Ge₀.₅", "inner_atoms": 40, "of_which_a_hole_counts_in_the_mean": 1, "shift_eV": "the zero", "Si 2p binding energy from the valence edge of Si₀.₅Ge₀.₅, eV": {"HSE06": 99.62, "r²SCAN": 99.75, "PBEsol": 100.04}, "standard_deviation_of_their_initial_state_shifts_in_PBEsol_eV": 0.05, "slope_of_the_layer's_initial_state_shifts_along_z_in_PBEsol_eV_per_nm": 0.0, "part of the line that is screening by the other layers, in the continuum model, eV": 0.0}, {"line": "Si 2p", "layer": "Si", "inner_atoms": 80, "of_which_a_hole_counts_in_the_mean": 1, "shift_eV": {"HSE06": 0.0, "r²SCAN": 0.0, "PBEsol": 0.0}, "Si 2p binding energy from the valence edge of Si₀.₅Ge₀.₅, eV": {"HSE06": 99.62, "r²SCAN": 99.74, "PBEsol": 100.04}, "standard_deviation_of_their_initial_state_shifts_in_PBEsol_eV": 0.01, "slope_of_the_layer's_initial_state_shifts_along_z_in_PBEsol_eV_per_nm": 0.0, "part of the line that is screening by the other layers, in the continuum model, eV": 0.0}], "the_same_atoms_in_the_clean_stack": [{"atom": "Si153", "place": "4.8 Å into the Si from interface 1", "bonds_angstrom": {"Si163": 2.356, "Si166": 2.357, "Si146": 2.357, "Si143": 2.359}, "iao_charge": 0.0, "Si 2p shift, eV": {"HSE06": 0.01, "r²SCAN": 0.0, "PBEsol": 0.0}, "parts_of_PBEsol's_shift_eV": {"initial_state": -0.06, "final_state": 0.06}}, {"atom": "Si143", "place": "3.4 Å into the Si from interface 1", "bonds_angstrom": {"Si158": 2.354, "Si138": 2.355, "Si133": 2.357, "Si153": 2.359}, "iao_charge": 0.0, "Si 2p shift, eV": {"HSE06": 0.0, "r²SCAN": -0.01, "PBEsol": -0.01}, "parts_of_PBEsol's_shift_eV": {"initial_state": -0.07, "final_state": 0.06}}], "with_the_defect": [{"charge": "+1", "net_spin_moment_mu_B": 0, "Fermi levels at which our DFT code's HSE06 has it lowest of the charges that stayed at the defect, in eV over the valence edge of Si₀.₅Ge₀.₅ where that layer comes nearest, in a gap of 0.73 eV": [0.0, 0.27], "place": "4.0 Å into the Si from interface 1", "new_bonds_angstrom": {"Si143–H241": 1.59, "Si153–H241": 1.59}, "broken_bonds_angstrom": {"Si143–Si153": 3.17}, "atoms_with_a_hole": [{"atom": "Si153", "which": "bonded to the added H", "place": "5.0 Å into the Si from interface 1", "bonds_angstrom": {"H241": 1.587, "Si163": 2.335, "Si146": 2.336, "Si166": 2.336}, "iao_charge": 0.23, "size_check_eV": 0.0}, {"atom": "Si143", "which": "bonded to the added H", "place": "3.2 Å into the Si from interface 1", "bonds_angstrom": {"H241": 1.588, "Si158": 2.332, "Si138": 2.334, "Si133": 2.339}, "iao_charge": 0.23, "size_check_eV": 0.0}], "near_atoms_angstrom": {"H241": [0.0, 0.0, 0.0], "Si153": [-0.34, 1.22, 0.96], "Si143": [0.48, -1.24, -0.86], "Si133": [-1.5, -1.59, -2.06], "Si146": [-0.87, 2.83, -0.65], "Si166": [-2.13, 0.31, 2.15], "Si138": [2.26, -0.32, -2.05], "Si158": [1.01, -2.83, 0.76], "Si163": [1.64, 1.56, 2.15], "Si126": [-2.03, 0.31, -3.35], "Si136": [-2.67, 2.12, -1.99], "Si150": [-3.29, -2.13, -0.63], "Si156": [-3.9, -0.29, 0.72], "Si123": [1.56, 1.51, -3.37], "Si134": [0.99, 3.35, -2.01], "Si162": [-0.86, -3.35, 2.09], "Si173": [-1.45, -1.52, 3.46]}, "PBEsol's initial-state changes of the near atoms' lines, with no hole, eV": {"Si153 2p": 0.87, "Si143 2p": 0.87, "Si133 2p": 0.32, "Si146 2p": 0.32, "Si166 2p": 0.32, "Si138 2p": 0.32, "Si158 2p": 0.32, "Si163 2p": 0.33, "Si126 2p": 0.26, "Si136 2p": 0.27, "Si150 2p": 0.26, "Si156 2p": 0.26, "Si123 2p": 0.26, "Si134 2p": 0.26, "Si162 2p": 0.27, "Si173 2p": 0.27}}, {"charge": "−1", "net_spin_moment_mu_B": 0, "Fermi levels at which our DFT code's HSE06 has it lowest of the charges that stayed at the defect, in eV over the valence edge of Si₀.₅Ge₀.₅ where that layer comes nearest, in a gap of 0.73 eV": [0.27, 0.73], "place": "3.6 Å into the Si from interface 1", "new_bonds_angstrom": {"Si153–H241": 1.71}, "atoms_with_a_hole": [{"atom": "Si153", "which": "bonded to the added H", "place": "4.6 Å into the Si from interface 1", "bonds_angstrom": {"H241": 1.707, "Si146": 2.336, "Si163": 2.336, "Si143": 2.339, "Si166": 2.534}, "iao_charge": 0.07, "Si 2p shift, eV": {"HSE06": -0.42, "r²SCAN": -0.42, "PBEsol": -0.37}, "parts_of_PBEsol's_shift_eV": {"initial_state": -0.45, "final_state": 0.08}, "change_eV": {"HSE06": -0.43, "r²SCAN": -0.42, "PBEsol": -0.37}, "parts_of_PBEsol's_change_eV": {"initial_state": -0.38, "final_state": 0.01}, "size_check_eV": -0.01}, {"atom": "Si143", "which": "2.6 Å from the defect's centre", "place": "3.4 Å into the Si from interface 1", "bonds_angstrom": {"Si153": 2.339, "Si158": 2.339, "Si133": 2.343, "Si138": 2.344}, "iao_charge": -0.01, "Si 2p shift, eV": {"HSE06": -0.52, "r²SCAN": -0.51, "PBEsol": -0.43}, "parts_of_PBEsol's_shift_eV": {"initial_state": -0.46, "final_state": 0.03}, "change_eV": {"HSE06": -0.52, "r²SCAN": -0.5, "PBEsol": -0.42}, "parts_of_PBEsol's_change_eV": {"initial_state": -0.39, "final_state": -0.03}, "size_check_eV": 0.0}], "near_atoms_angstrom": {"H241": [0.0, 0.0, 0.0], "Si153": [-1.32, -0.43, 0.99], "Si138": [0.82, -1.74, -1.51], "Si159": [2.04, 0.69, 1.2], "Si134": [-0.39, 1.91, -1.53], "Si163": [0.27, 0.1, 2.61], "Si146": [-2.24, 1.36, -0.19], "Si143": [-0.99, -2.43, -0.19], "Si123": [0.2, 0.07, -2.87], "Si148": [2.65, -1.13, -0.16], "Si144": [1.43, 2.5, -0.16], "Si166": [-3.29, -1.08, 2.45], "Si136": [-4.04, 0.71, -1.53], "Si178": [0.85, -1.75, 3.93], "Si158": [-0.38, -4.21, 1.2], "Si133": [-2.83, -2.99, -1.53], "Si174": [-0.37, 1.92, 3.93]}, "PBEsol's initial-state changes of the near atoms' lines, with no hole, eV": {"Si153 2p": -0.38, "Si138 2p": -0.29, "Si159 2p": -0.3, "Si134 2p": -0.28, "Si163 2p": -0.39, "Si146 2p": -0.38, "Si143 2p": -0.39, "Si123 2p": -0.22, "Si148 2p": -0.24, "Si144 2p": -0.23, "Si166 2p": -0.48, "Si136 2p": -0.2, "Si178 2p": -0.22, "Si158 2p": -0.2, "Si133 2p": -0.21, "Si174 2p": -0.22}}], "agreement_of_the_functionals_on_the_changes": {"margin": 0.1, "all methods": {"on_each_atom's_sign": {"agree": 2, "disagree": 0}, "on_each_pair's_order": {"agree": 0, "disagree": 0, "too_close_to_tell": 1}}, "r²SCAN against HSE06": {"on_each_atom's_sign": {"agree": 2, "disagree": 0}, "on_each_pair's_order": {"agree": 0, "disagree": 0, "too_close_to_tell": 1}, "mean_difference": 0.015, "mean_absolute_difference_as_percent_of_the_mean_size": 3.2, "mean_absolute_difference_in_changes_between_atoms_as_percent_of_their_mean_size": null}, "PBEsol against HSE06": {"on_each_atom's_sign": {"agree": 2, "disagree": 0}, "on_each_pair's_order": {"agree": 0, "disagree": 0, "too_close_to_tell": 1}, "mean_difference": 0.08, "mean_absolute_difference_as_percent_of_the_mean_size": 16.8, "mean_absolute_difference_in_changes_between_atoms_as_percent_of_their_mean_size": null}}, "median minutes for one hole on 32 CPUs, with each functional starting from the last one's orbitals": {"PBEsol": 6.3, "r²SCAN": 10.7, "HSE06": 54.7}, "run_times": ["single points of the ground state in VASP, in PBEsol, then r²SCAN, then HSE06, 3 runs (240 to 241 atoms): 4,294 to 7,729 s each on 32 vCPUs (AMD EPYC, Intel Xeon).", "single points with a core hole in VASP, in PBEsol, then r²SCAN, then HSE06, 8 runs (240 to 241 atoms): 2,484 to 29,047 s each on 32 vCPUs (AMD EPYC, Intel Xeon)."]}